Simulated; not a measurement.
{"formula": "Sc3RuGe3", "space_group": "C2/m", "property": "optical response and colour of a metal", "method": {"name": "r²SCAN", "program": "dft", "known_error": "In our tests on 21 metals, its reflectance near 633 nm missed the measured one by 4 percentage points in the median, but by 19 to 28 in copper, TiN and AuAl₂, and in an earlier test by 38 in VN."}, "notes": ["The spectrum is that of independent particles, without local fields or spin–orbit coupling. The free electrons' damping isn't calculated, but taken as 0.1 eV. The transitions between bands are smeared by 0.1 eV, and their lifetimes, which would smooth peaks and dips, are left out.", "A reflectance is a flat surface's at normal incidence, and the colour is that of its mirror reflection in daylight. They and ε are means over polarisations. The film is free-standing and has that mean ε, and the sunlight is AM1.5G. The sphere is far smaller than the wavelength, and a value for a range is a mean over photon energy. The dip is the lowest clear local minimum from 390 to 750 nm, and its place is only rough.", "The lowest plasmon is taken as the first energy at which ε₁ rises through zero with an ε₂ under 2, or under 5 if that zero is sharp. The strongest peak of energy loss can lie far higher. Over 8 eV ε₁ often grazes zero, so the plasmon can be many eV wide, and another zero could have counted. Its energy hasn't been tested against measurement."], "values": {"unscreened_plasma_energy_of_free_electrons_eV": 2.45, "least_unscreened_plasma_energy_over_polarisations_eV": 2.18, "polarisation_of_plasmon_and_onset": "in the direction in which the crystal conducts best", "lowest_plasmon_eV": 16.75, "interband_onset_eV": null, "reflectance_percent": {"450 nm": 45, "550 nm": 44, "633 nm": 42, "650 nm": 42}, "permittivity_at_633_nm": {"ε1": 7.3, "ε2": 14}, "dip_in_reflectance": {"wavelength_nm": 700, "reflectance_percent": 41}, "interband_ε2": {"0.5 eV": 56, "0.75 eV": 37, "1 eV": 30, "1.25 eV": 21, "1.5 eV": 15, "2 eV": 14, "3 eV": 15, "5 eV": 10}, "colour_CIELAB": {"L*": 72, "a*": -2, "b*": -2, "C*": 2}, "sunlight_absorbed_by_an_opaque_piece_percent": 51, "daylight_through_a_10_nm_film_percent": 29, "width_of_hyperbolic_range_eV": 0.0, "absorption_of_a_small_sphere_in_water_um2_per_um3": {"400 to 700 nm": 13, "700 to 1350 nm": 7.1}, "mean_interband_ε2_from_800_to_2500_nm": 29}, "structure": {"cell": {"a": 10.195, "b": 4.092, "c": 13.12, "beta": 110.07}, "sites": [["Sc", "4i", 0.0225, 0, 0.3766], ["Sc", "4i", 0.0987, 0, 0.921], ["Sc", "4i", 0.2374, 0, 0.2281], ["Ru", "4i", 0.256, 0, 0.5904], ["Ge", "4i", 0.3687, 0, 0.4519], ["Ge", "4i", 0.3732, 0, 0.9262], ["Ge", "4i", 0.4657, 0, 0.7641]], "relaxed_in": "r²SCAN", "starting_structure": "a calculated one from the Alexandria database"}, "ground_state": {"method": "r²SCAN", "program": "dft", "energy_above_hull_meV_per_atom": 32, "magnetic_order": "none"}, "notes_on_the_results": {"notes": ["The free electrons' plasma energy is 2.45 eV (2.7 at 5° from a, 2.4 along b and 2.2 nearly perpendicular to the ab plane). The plasmon is given for light polarised in the direction in which the crystal conducts best. That polarisation's ε₁ first rises through zero at 0.59 eV, but with an ε₂ of 38 that is too damped to count as a plasmon. The lowest zero that is sharp, or has little loss, is the plasmon at 16.75 eV.", "Up to 8 eV, the mean ε₂ of the transitions between bands has a local peak of 16 at 2.5 eV. For light polarised in the direction in which the crystal conducts best, the ε₂ of the transitions between bands is already over 1 at 0.3 eV, the lowest energy that is looked at, so no onset is given. A clear window, in which it stays under 1 just above the plasmon, is looked for only where the plasmon lies under 5 eV.", "At 633 nm, depending on the polarisation, the reflectance runs from 41 to 44%, a contrast of 3 points.", "The absorption of a small sphere of it in water has no strong, clear peak between 0.5 and 5 eV, but rises to 48 μm² per μm³ by 5 eV. The sphere's plasmon needs ε₁ near −3.5 and a small ε₂.", "From 0.3 eV, the lowest energy that is looked at, to 1.54 eV, ε₁ is negative for one polarisation and positive for another, and that is the widest of several such stretches. But to count as hyperbolic it has to be larger in size than ε₂ in both, and no such range is 0.05 eV wide. Within that stretch it comes nearest at 0.66 eV, where ε is −14 + 41i at 17° from c and 13 + 37i at 37° from a."]}, "run_times": {"this_property": ["r²SCAN single point with independent-particle optics (14 atoms, 288 k-points, 144-point k-mesh for the optics, 207 bands, k·p interpolation between the k-points): 3.5 min on 16 vCPUs (Intel Xeon)."]}}